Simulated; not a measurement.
{"formula": "TiIBr2", "space_group": "Amm2", "property": "magnetic ordering temperature, exchange couplings and magnons", "method": {"name": "r²SCAN+U+rVV10 (U = 1.4 eV on Ti) fit to collinear orders' energies, with a classical Monte Carlo", "program": "The DFT code and UppASD 6.0.2", "known_error": "On oxides and fluorides with a U it was mostly too low, and came within a quarter of the measured ordering temperature for 7 of 9 in our first test but only 1 of 11 in a second, where it gave 0.1 to 2 times the measured one, and it was far too high for a ferromagnetic iodide."}, "notes": ["The couplings are from the energies of collinear orders, with the relaxed crystal held. 16 runs were made, in cells of up to 16 atoms. The k-meshes have 16 to 36 points.", "The Curie–Weiss temperature is much rougher than an ordering temperature, and can have the wrong sign where couplings compete.", "A coupling's neighbours are the number of such pairs that an atom of its first site has, on average.", "With the same couplings, quantum spins S would have mean-field and Curie–Weiss temperatures (S + 1)/S times as large as these classical ones.", "With a U the couplings and magnons may still be too strong. Classical spins order too low, which can hide that in the temperature.", "The values leave out spin–orbit coupling.", "The remaining notes are on the crystal's structure and ground state.", "In our tests on five chlorides and bromides, the gap in r²SCAN with a U was up to 1.5 eV too narrow.", "r²SCAN+U+rVV10 can choose the wrong magnetic order, or give one to a crystal that really has none.", "A U can give moments to a compound with one d electron that really has none, as it does the metal SrVO₃, and VO₂, whose ions really pair."], "caution": "Some of these results are doubtful; see the notes after them.", "values": {"neel_temperature_K": null, "mean_field_temperature_K": 424, "curie_weiss_temperature_K": -333, "model_keeps_the_order": true, "magnon_bandwidth_meV": 243, "fastest_magnon_speed_km_per_s": 110, "mean_spins_with_what_they_induce_μB": {"Ti": 1.0}, "chief_couplings": [{"pair": "Ti–Ti", "distance_Å": 3.1, "neighbours": 1, "spins": "opposed", "J_meV": -50.5}, {"pair": "Ti–Ti", "distance_Å": 3.22, "neighbours": 1, "spins": "opposed", "J_meV": -47.4}, {"pair": "Ti–Ti", "distance_Å": 6.32, "neighbours": 2, "spins": "parallel", "J_meV": 5.9}]}, "structure": {"cell": {"a": 6.319, "b": 12.091, "c": 6.739}, "sites": [["Ti", "4c", 0.2545, 0, 0], ["I", "4d", 0, 0.1627, 0.1741], ["Br", "2a", 0, 0, 0.6981], ["Br", "2b", 0.5, 0, 0.3067], ["Br", "4e", 0.5, 0.1478, 0.8402]], "relaxed_in": "r²SCAN+U+rVV10 (U = 1.4 eV on Ti)", "starting_structure": "a calculated one from the Open Quantum Materials Database"}, "ground_state": {"method": "r²SCAN+U+rVV10", "program": "dft", "energy_above_hull_meV_per_atom": 25, "magnetic_order": "antiferromagnetic"}, "notes_on_the_results": {"notes": ["They are fitted to E = −Σ J e·e over pairs of unit vectors, so a positive J favours parallel spins. There are 7 couplings, out to 7.5 Å, which take in those of longer bonds. Of the couplings, 4 are too small to tell from none, and taken as none. The fit misses the energies by 0.19 meV per spin, where those energies span 98 meV per spin.", "All of one atom's couplings add up to: Ti +110 meV. In such a sum each counts as positive where it favours this order. In the model, parallel spins lie 98 meV per spin above this order, with the structure held.", "In the model this order is stable against every small turn, so no spiral, canting or other order lies lower.", "In a classical Monte Carlo (UppASD) it orders at 14 K, against 424 K in mean field. Its couplings of over a twentieth of the strongest join the spins only into chains. The Monte Carlo's figure then rests on what little holds the order together, and on the shape of the sample that was simulated, so it isn't given as a value. Whether and where the real crystal orders would also depend on quantum fluctuations and on the anisotropy, which is left out.", "The magnons are from linear spin-wave theory without anisotropy. The long waves' speed in the slowest direction couldn't be settled."]}, "run_times": {"this_property": ["r²SCAN+U+rVV10 single point, 16 runs (spin-polarised): from 24 s (8 atoms, 36 k-points) to 6.8 min (16 atoms, 18 k-points) on 4 vCPUs (Intel Xeon), summing to 19 min.", "UppASD, classical Heisenberg Monte Carlo temperature scan with the model's ground state and spin waves (4 spins and 8 couplings per cell, supercells of some thousands of spins): 17 s on 16 vCPUs (Intel Xeon).", "Together these used 82 vCPU-minutes."]}}